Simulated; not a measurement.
{"formula": "Rb2FeSbF6", "space_group": "I4/mmm", "property": "magnetic ordering temperature, exchange couplings and magnons", "method": {"name": "r²SCAN+U (U = 2.5 eV on Fe) fit to collinear orders' energies, with a classical Monte Carlo", "program": "The DFT code and UppASD 6.0.2", "known_error": "On oxides and fluorides with a U it was mostly too low, and came within a quarter of the measured ordering temperature for 7 of 9 in our first test but only 1 of 11 in a second, where it gave 0.1 to 2 times the measured one, and it was far too high for a ferromagnetic iodide."}, "notes": ["The couplings are from the energies of collinear orders, with the relaxed crystal held. 12 runs were made, in cells of up to 40 atoms. The k-meshes have 15 to 36 points.", "The Curie–Weiss temperature is much rougher than an ordering temperature, and can have the wrong sign where couplings compete.", "With the same couplings, quantum spins S would have mean-field and Curie–Weiss temperatures (S + 1)/S times as large as these classical ones.", "With a U the couplings and magnons may still be too strong. Classical spins order too low, which can hide that in the temperature.", "The values leave out spin–orbit coupling.", "The remaining notes are on the crystal's structure and ground state.", "In our tests on five chlorides and bromides, the gap in r²SCAN with a U was up to 1.5 eV too narrow. We have tested no fluoride, whose gap may be several eV too narrow.", "r²SCAN+U can choose the wrong magnetic order, or give one to a crystal that really has none."], "caution": "Some of these results are doubtful; see the notes after them.", "structure": {"cell": {"a": 6.085, "c": 10.063}, "sites": [["Rb", "4d", 0, 0.5, 0.25], ["Fe", "2a", 0, 0, 0], ["Sb", "2b", 0, 0, 0.5], ["F", "4e", 0, 0, 0.1939], ["F", "8h", 0.247, 0.247, 0]], "relaxed_in": "r²SCAN+U (U = 2.5 eV on Fe)", "starting_structure": "a calculated one from the Alexandria database"}, "values": {"neel_temperature_K": null}, "ground_state": {"method": "r²SCAN+U", "program": "dft", "energy_above_hull_meV_per_atom": 215, "magnetic_order": "antiferromagnetic"}, "notes_on_the_results": {"notes": ["The fit is too poor for any of the figures below to be given as a value. Such a misfit comes from couplings of more than two spins, from orbitals that are filled differently in different orders, or from longer couplings than could be fitted.", "They are fitted to E = −Σ J e·e over pairs of unit vectors, so a positive J favours parallel spins. There are 3 couplings, out to 8.6 Å, which take in those of longer bonds. Of the couplings, 2 are too small to tell from none, and taken as none. The fit misses the energies by 56 meV per spin, where those energies span 370 meV per spin. The spins are Fe 3.0 μB, by the orders' net moments.", "The chief couplings in meV, each with the first atom's number of such neighbours: Fe–Fe +78.9 (4 at 8.61 Å).", "All of one atom's couplings add up to: Fe +315 meV.", "In the model this order is stable against every small turn, so no spiral, canting or other order lies lower.", "In a classical Monte Carlo (UppASD) it orders at 533 K, against 1220 K in mean field. In one direction its order has next to no stiffness, since its layers or chains are hardly coupled or since couplings cancel, and a lone layer or chain of such spins never quite orders. So the Monte Carlo's figure is only an estimate: the temperature at which the order spreads across the finite sample that was simulated, or across one of its layers. Whether and where the real crystal orders would depend on its anisotropy and on quantum fluctuations, which are left out. The Curie–Weiss temperature is +1220 K for these classical spins.", "Magnons, by UppASD's linear spin-wave theory without anisotropy: their band is 421 meV wide, and the long waves depend too much on distant couplings to be settled."]}, "run_times": {"this_property": ["r²SCAN+U single point, 6 runs (20 atoms, spin-polarised): from 19 s (32 k-points) to 33 s (30 k-points) on 4 vCPUs (Intel Xeon), summing to 2.5 min.", "r²SCAN+U single point, 6 runs (40 atoms, spin-polarised): from 15 s (15 k-points) to 42 s (16 k-points) on 16 vCPUs (Intel Xeon), summing to 2.6 min.", "UppASD, classical Heisenberg Monte Carlo temperature scan with the model's ground state and spin waves (2 spins and 4 couplings per cell, supercells of some thousands of spins): 31 s on 16 vCPUs (AMD EPYC).", "Together these used 59 vCPU-minutes."]}}